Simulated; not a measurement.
{"formula": "La3Ni2Ga", "space_group": "P2_1/c", "property": "Bader charges", "method": {"name": "r²SCAN, with Bader's analysis of the density", "program": "our DFT code", "known_error": "In our tests on over 100 crystals, our DFT code's and VASP's mean charges of an element differed by 0.01 e in the median, and by about 0.3 e at most, in perchlorates, where our DFT code's match a calculation with all the electrons."}, "notes": ["Sites are numbered by element in the order of the structure's list, and are given only where an element's atoms differ by 0.05 e or more.", "A Bader charge is not an oxidation state: in a salt it's usually smaller, and in an alloy it also counts how the atoms share the space.", "Our own script averages the atoms' charges, and gives any maximum of the density on a bond between two like atoms of a non-metal or metalloid to those atoms.", "Electrons between the atoms, as in an electride, count as an atom's unless the density has a maximum there."], "structure": {"cell": {"a": 6.269, "b": 11.386, "c": 9.099, "beta": 112.76}, "sites": [["La", "4e", 0.1763, 0.2325, 0.3398], ["La", "4e", 0.2157, 0.5898, 0.9748], ["La", "4e", 0.3102, 0.5486, 0.5956], ["Ni", "4e", 0.1738, 0.5135, 0.2762], ["Ni", "4e", 0.3421, 0.132, 0.6346], ["Ga", "4e", 0.3997, 0.702, 0.3171]], "relaxed_in": "r²SCAN", "starting_structure": "a calculated one from the Alexandria database"}, "values": {"mean_charges_e": {"La": 1.12, "Ni": -1.13, "Ga": -1.08}, "charges_of_unlike_sites_e": {"La1": 1.16, "La2": 1.08, "La3": 1.11, "Ni1": -1.18, "Ni2": -1.09}, "mean_basin_volumes_Å3": {"La": 26.2, "Ni": 21.7, "Ga": 27.6}}, "ground_state": {"method": "r²SCAN", "program": "our DFT code", "energy_above_hull_meV_per_atom": 45, "magnetic_order": "none"}, "run_times": {"this_property": ["Our DFT code, r²SCAN single point with Bader charges (24 atoms, 144 k-points): 1.9 min on 16 vCPUs (Intel Xeon)."]}}